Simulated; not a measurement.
{"material": "amorphous Ti₇₇Nb₁₆Ta₇ oxide", "family": "optical oxide films and glasses", "design": {"base": "Ti", "second": "Ta", "second_percent": 7, "third": "Nb", "third_percent": 16, "fourth": null, "fourth_percent": 0}, "nominal_atomic_percent": {"Nb": 5.14, "O": 67.9, "Ta": 2.25, "Ti": 24.72}, "method": "One cell of this glass, which learned potentials quenched from the melt and DFT then relaxed. One cell's values scatter about the glass's. Springs kept the hot anions from pairing. So fast a quench leaves more disorder than a real glass has, and the composition may really crystallise or unmix. VASP then calculated the cells in r²SCAN+rVV10 at one k-point, without spin. A cell counts as relaxed if no force is over 0.15 eV/Å. A learned potential proposes how the ions follow a strain or a field, and directions in which it slides are pinned. That can leave one cell's modulus a fifth too high. The moduli are Voigt's averages, an upper bound. Neighbours are counted within 1.32 times the cation's usual distance to its three nearest anions, and their means are over the cations. The mean bond length averages each kind of bond's median. The formation energy is from the elements' crystals and molecules, whose runs had their own cutoff and k-meshes, with no correction. The electrons' responses are plain r²SCAN's. The spectrum is of independent electrons on a finer mesh, with the empty bands raised by HSE06's shift. Tauc's line is fitted where α is 30,000 to 200,000 per cm, and no gap is given where it ends well below the cells' lowest transitions. The index is at 633 nm, from ε∞ in a finite field, with that spectrum's dispersion.", "check_against_measurements": {"summary": "Against measurements on dense films and bulk glasses of oxides and oxynitrides, this method's mean error, and its root-mean-square error in a change, were: density 1% low and 5% (45 cases); Young's modulus 18% low and 21% (29 cases); index 1% high and 3% (34 cases); dielectric constant κ 3% low and 37% (76 cases); Tauc gap 13% low and 23% (31 cases, and 1 with no value). Over amorphous materials of all sorts, they were 1% high and 2% for 50 bond lengths, and 1% high and 13% for 53 coordination numbers. No formation energy or thermal conductivity was compared.", "properties": {"density": {"bar": "met", "least_change_taken_as_resolved": "12%"}, "Young's modulus": {"bar": "missed, with an error in a change of 21% (23% among films), against a bar of 11% and 64% for predicting no change", "least_change_taken_as_resolved": "26%"}, "refractive index": {"bar": "missed, with an error in a change of 4.1% among films, against a bar of 3.5% and 19% for predicting no change", "least_change_taken_as_resolved": "7%"}, "dielectric constant κ": {"bar": "missed, with an error in a change of 37% (45% among films), against a bar of 15% and 90% for predicting no change", "least_change_taken_as_resolved": "57%"}, "Tauc gap": {"bar": "missed, with an error in a change of 23%, against a bar of 9% and 39% for predicting no change", "least_change_taken_as_resolved": "26%"}, "mean bond length": {"bar": "missed, with an error in a change of 2.7% among films, against a bar of 2% and 22% for predicting no change", "least_change_taken_as_resolved": "4%"}, "mean coordination number": {"bar": "missed, with an error in a change of 13% (15% among films), against a bar of 10% and 69% for predicting no change", "least_change_taken_as_resolved": "17%"}}}, "atoms_in_the_cell": {"Nb": 5, "O": 70, "Ta": 3, "Ti": 25}, "density_g_per_cm3": 4.473, "youngs_modulus_gpa": 108.31, "mean_coordination": 5.576, "mean_bond_length_angstrom": 1.936, "formation_energy_ev_per_atom": -3.19, "static_dielectric_constant": 31.959, "refractive_index": 2.374, "tauc_gap_ev": 4.018, "bulk_modulus_gpa": 96.883, "shear_modulus_gpa": 41.224, "electronic_dielectric_constant": 5.302, "hse06_gap_between_levels_at_gamma_ev": 4.067, "failures": [], "structure_from_the_learned_potential": {"cubic_cell_side_angstrom": 10.719, "positions_angstrom": {"Nb": [[3.217, 5.766, 9.3], [0.817, 7.61, 9.49], [2.897, 0.76, 0.117], [0.194, 0.908, 6.078], [1.027, 4.374, 6.899]], "O": [[2.135, 3.129, 5.808], [4.561, 10.16, 0.48], [7.448, 1.916, 7.642], [7.059, 2.296, 1.396], [7.573, 5.521, 10.687], [5.009, 5.463, 9.436], [5.429, 4.51, 2.384], [1.58, 1.944, 10.241], [1.389, 6.232, 8.283], [8.358, 9.799, 3.721], [5.809, 0.653, 2.877], [6.471, 3.46, 10.008], [5.68, 3.779, 7.668], [2.796, 10.447, 9.292], [3.88, 10.252, 4.464], [2.492, 4.47, 3.098], [9.738, 0.587, 7.681], [6.195, 7.869, 1.133], [10.005, 3.995, 0.626], [6.845, 6.518, 7.696], [4.511, 6.446, 3.847], [8.776, 7.556, 1.944], [10.205, 9.655, 5.923], [8.391, 7.688, 5.226], [8.195, 4.508, 2.308], [10.474, 5.603, 2.325], [7.351, 9.202, 7.141], [10.017, 0.275, 0.884], [0.237, 3.88, 8.668], [5.493, 8.263, 9.383], [4.281, 1.916, 0.719], [2.13, 4.761, 10.513], [3.627, 8.649, 2.211], [0.158, 7.21, 4.47], [9.115, 2.042, 9.756], [5.522, 8.027, 5.641], [8.964, 1.25, 5.283], [0.89, 2.492, 2.104], [9.256, 1.85, 2.843], [1.965, 0.009, 1.608], [10.12, 6.645, 10.31], [1.061, 8.409, 0.582], [0.193, 3.956, 4.091], [4.58, 4.509, 5.438], [0.3, 9.541, 3.112], [4.204, 1.824, 8.603], [2.95, 7.973, 5.07], [9.323, 7.441, 7.65], [10.185, 5.298, 6.32], [6.165, 8.679, 3.471], [2.863, 7.642, 9.734], [8.31, 4.473, 7.902], [7.453, 10.327, 1.199], [6.527, 0.148, 5.198], [6.533, 2.674, 4.366], [3.983, 6.374, 0.772], [2.899, 4.323, 7.887], [8.661, 9.67, 9.536], [0.817, 1.155, 4.273], [4.355, 1.59, 6.21], [4.565, 9.709, 7.364], [3.536, 2.111, 3.646], [7.387, 5.244, 5.167], [10.528, 2.719, 6.642], [6.615, 0.829, 9.978], [2.05, 6.841, 2.638], [4.072, 6.81, 7.429], [1.813, 0.437, 6.822], [1.962, 5.63, 5.594], [0.346, 9.06, 8.544]], "Ta": [[4.615, 8.24, 0.306], [9.172, 9.347, 7.766], [8.45, 6.036, 6.595]], "Ti": [[8.509, 0.435, 10.546], [3.713, 5.666, 2.416], [5.801, 0.898, 1.105], [1.701, 8.701, 2.153], [0.18, 0.74, 2.351], [4.825, 1.025, 4.434], [6.813, 4.023, 1.171], [6.057, 4.39, 4.286], [6.783, 5.063, 8.962], [1.933, 2.799, 3.895], [7.009, 9.079, 5.164], [9.16, 6.004, 0.998], [9.079, 2.496, 8.037], [9.877, 8.653, 4.403], [4.157, 3.317, 6.861], [4.301, 8.564, 3.981], [3.606, 6.419, 5.678], [5.508, 8.126, 7.569], [6.055, 2.127, 8.814], [0.747, 3.557, 10.358], [7.465, 8.796, 2.151], [9.943, 3.577, 2.53], [0.935, 5.751, 3.697], [3.484, 0.335, 7.651], [7.794, 1.144, 4.078]]}}, "structure_relaxed_by_dft": {"cubic_cell_side_angstrom": 10.726, "positions_angstrom": {"Nb": [[3.231, 5.759, 9.3], [0.808, 7.606, 9.481], [2.938, 0.782, 0.036], [0.203, 0.924, 6.064], [1.016, 4.392, 6.917]], "O": [[2.144, 3.152, 5.798], [4.571, 10.188, 0.455], [7.387, 1.857, 7.64], [7.074, 2.289, 1.423], [7.597, 5.477, 10.675], [5.021, 5.478, 9.441], [5.454, 4.536, 2.399], [1.592, 1.961, 10.236], [1.402, 6.235, 8.267], [8.359, 9.798, 3.729], [5.804, 0.657, 2.921], [6.438, 3.436, 10.017], [5.601, 3.728, 7.714], [2.699, 10.334, 9.311], [3.882, 10.286, 4.501], [2.505, 4.474, 3.112], [9.718, 0.589, 7.659], [6.186, 7.882, 1.12], [10.017, 3.996, 0.628], [6.842, 6.49, 7.696], [4.482, 6.511, 3.819], [8.771, 7.538, 1.929], [10.224, 9.676, 5.916], [8.408, 7.698, 5.227], [8.197, 4.504, 2.298], [10.485, 5.6, 2.329], [7.35, 9.177, 7.14], [10.027, 0.298, 0.876], [0.267, 3.923, 8.677], [5.475, 8.267, 9.383], [4.282, 1.932, 0.803], [2.14, 4.776, 10.535], [3.621, 8.687, 2.2], [0.15, 7.23, 4.435], [9.098, 2.058, 9.733], [5.51, 8.047, 5.634], [8.977, 1.26, 5.273], [0.915, 2.512, 2.109], [9.269, 1.855, 2.828], [1.968, 0.038, 1.552], [10.14, 6.625, 10.306], [1.08, 8.387, 0.57], [0.204, 3.961, 4.099], [4.634, 4.567, 5.391], [0.303, 9.563, 3.091], [4.158, 1.594, 8.869], [2.935, 8.023, 5.063], [9.324, 7.447, 7.657], [10.201, 5.314, 6.323], [6.168, 8.679, 3.474], [2.868, 7.627, 9.725], [8.289, 4.449, 7.874], [7.464, 10.336, 1.224], [6.551, 0.15, 5.22], [6.583, 2.68, 4.383], [3.991, 6.388, 0.771], [2.913, 4.299, 7.894], [8.633, 9.721, 9.53], [0.836, 1.159, 4.26], [4.394, 1.609, 6.343], [4.564, 9.685, 7.381], [3.592, 2.14, 3.738], [7.428, 5.283, 5.128], [10.538, 2.724, 6.668], [6.619, 0.855, 10.032], [2.058, 6.844, 2.638], [4.081, 6.813, 7.421], [1.8, 0.461, 6.84], [1.97, 5.653, 5.6], [0.316, 9.074, 8.547]], "Ta": [[4.593, 8.256, 0.3], [9.189, 9.376, 7.777], [8.459, 6.061, 6.596]], "Ti": [[8.504, 0.464, 10.571], [3.719, 5.675, 2.413], [5.779, 0.913, 1.138], [1.698, 8.685, 2.15], [0.253, 0.725, 2.311], [4.864, 1.022, 4.512], [6.81, 4.014, 1.16], [6.129, 4.393, 4.254], [6.782, 5.013, 8.96], [1.958, 2.806, 3.882], [7.019, 9.091, 5.18], [9.169, 5.982, 0.993], [9.017, 2.467, 8.005], [9.884, 8.678, 4.399], [4.126, 3.387, 6.737], [4.313, 8.605, 3.97], [3.595, 6.477, 5.668], [5.539, 8.11, 7.579], [5.987, 2.083, 8.823], [0.759, 3.577, 10.366], [7.462, 8.789, 2.138], [9.962, 3.575, 2.528], [0.938, 5.754, 3.705], [3.448, 0.258, 7.727], [7.838, 1.143, 4.037]]}}, "run_times": ["melt and quench on the learned potential PET-MAD-S 1.6 (with VASP's single points, to correct its pressure), 6 runs (96 to 103 atoms): 6,161 to 8,961 s each on 4 vCPUs (AMD EPYC).", "r²SCAN+rVV10 relaxation in VASP, 6 runs (96 to 103 atoms): 863 to 6,653 s each on 16 vCPUs (AMD EPYC, Intel Xeon).", "r²SCAN response to a field in VASP, 4 runs (96 to 103 atoms): 1,338 to 2,291 s each on 16 vCPUs (AMD EPYC, Intel Xeon).", "r²SCAN+rVV10 force constants in VASP, 4 runs (96 to 103 atoms): 656 to 1,496 s each on 16 vCPUs (AMD EPYC, Intel Xeon).", "r²SCAN+rVV10 elastic constants in VASP, 6 runs (96 to 103 atoms): 1,145 to 3,691 s each on 16 vCPUs (AMD EPYC, Intel Xeon).", "HSE06 levels in VASP, 4 runs (96 to 103 atoms): 210 to 560 s each on 16 vCPUs (AMD EPYC).", "r²SCAN optical spectrum in VASP, 4 runs (96 to 103 atoms): 704 to 944 s each on 16 vCPUs (AMD EPYC, Intel Xeon)."]}